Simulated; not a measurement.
{"formula": "PdPt2F9", "space_group": "C2", "property": "phonon spectrum", "method": {"name": "harmonic phonons by finite displacements in r²SCAN", "program": "The DFT code for the forces and phonopy 4.13 for the interpolation, with our own scripts for the force constants and sums", "known_error": "In our tests of r²SCAN on magnetic insulators, mostly with a U, the highest optical frequency at Γ, without any longitudinal shift, was typically 1% from the measured one and at worst 35% (17 crystals), and the entropy, which lacks the spins' part, up to 22% too low (4)."}, "notes": ["The force constants are from frozen waves at 6 distinct wavevectors, on a superlattice that is at least 9 Å across.", "The LO–TO splitting is from Born charges and ε∞ found by perturbation theory with PBEsol+U, on the crystal as relaxed in PBEsol+U, with a U of 3.5 eV on Pd, so the longitudinal modes and the highest frequency are less sure than the rest.", "The optical frequencies at Γ are without the shift of the longitudinal modes.", "The sums over the modes are given whether or not the crystal survives to each temperature, and leave out anharmonicity, thermal expansion and the spins' part.", "An instability between the calculated wavevectors could be missed, as could a weak one to a uniform strain.", "The Debye temperature is that of a Debye spectrum with the same mean frequency, and can lie far from the usual one, which rests on the sound waves.", "The dispersion's lines are in the reciprocal axes of the conventional cell, and run from Γ up to the wave that doubles the primitive cell. A point with * is interpolated, which is least sure for the lowest branches, and can make a real mode imaginary. At ζ = 0 the longitudinal modes have their shift for that direction. On a superlattice under 10 Å across, a low mode with * can be off by half or more, as one was in our test of HfVGe. Here the interpolation may well make the lowest modes too soft.", "A negative frequency is an imaginary one.", "Wavevectors q are in the reciprocal axes of the conventional cell.", "The values leave out spin–orbit coupling.", "The remaining notes are on the crystal's structure and ground state.", "r²SCAN can choose the wrong magnetic order, or give one to a crystal that really has none."], "caution": "Some of these results are doubtful; see the notes after them.", "structure": {"cell": {"a": 8.876, "b": 4.937, "c": 7.529, "beta": 92.91}, "sites": [["Pd", "2a", 0, 0, 0], ["Pt", "4c", 0.1709, 0.465, 0.6525], ["F", "2b", 0, 0.2999, 0.5], ["F", "4c", 0.0334, 0.6393, 0.8066], ["F", "4c", 0.1651, 0.1158, 0.2007], ["F", "4c", 0.1688, 0.7977, 0.4986], ["F", "4c", 0.1701, 0.1524, 0.8052]], "relaxed_in": "r²SCAN", "starting_structure": "a calculated one, made by putting other elements into a structure from the Materials Project or the Crystallography Open Database and relaxing it with the learned potential PET-OMat"}, "values": {"has_imaginary_modes": false, "highest_frequency_cm-1": 597, "optical_frequencies_at_gamma_cm-1": [53, 60, 95, 115, 121, 129, 134, 137, 166, 174, 184, 199, 204, 214, 221, 223, 225, 240, 253, 265, 292, 367, 369, 380, 468, 491, 507, 545, 546, 554, 561, 566, 573], "highest_longitudinal_frequency_at_gamma_cm-1": 597, "frequencies_at_zone_boundary_cm-1": {"q = (0, 0, 1/2)": [17, 46, 47, 59, 72, 80, 80, 118, 126, 131, 141, 176, 180, 189, 208, 211, 216, 217, 225, 238, 244, 245, 270, 282, 367, 374, 381, 490, 500, 523, 537, 549, 551, 560, 560, 592], "q = (1/2, 1/2, 1/2)": [28, 49, 67, 75, 85, 93, 106, 111, 117, 123, 131, 144, 161, 181, 184, 211, 212, 221, 230, 242, 251, 255, 265, 293, 362, 371, 386, 483, 488, 505, 539, 553, 554, 562, 568, 573], "q = (1/2, 1/2, 0)": [37, 57, 62, 75, 78, 90, 95, 108, 118, 121, 134, 154, 165, 178, 190, 205, 214, 218, 234, 241, 252, 256, 275, 279, 363, 371, 387, 479, 495, 508, 541, 546, 556, 562, 571, 576], "q = (1, 0, 0)": [50, 52, 57, 64, 73, 84, 99, 108, 118, 133, 142, 143, 170, 188, 190, 210, 217, 221, 236, 238, 249, 254, 263, 294, 352, 374, 392, 480, 500, 503, 534, 547, 560, 561, 565, 572], "q = (1, 0, 1/2)": [54, 56, 57, 64, 73, 80, 105, 117, 119, 121, 131, 145, 179, 179, 181, 210, 213, 220, 231, 241, 253, 254, 275, 281, 360, 372, 388, 477, 482, 510, 545, 546, 560, 560, 571, 571]}, "dispersion_cm-1": {"(ζ, 0, 0)": {"ζ = 0": [0, 0, 0, 58, 60, 95, 115, 121, 129, 134, 138, 167, 174, 184, 199, 205, 214, 221, 224, 225, 240, 253, 265, 294, 367, 369, 380, 470, 505, 507, 545, 549, 554, 566, 573, 584], "ζ = 1/2*": [7, 20, 53, 57, 76, 88, 107, 112, 117, 131, 144, 159, 175, 184, 194, 206, 219, 222, 229, 236, 243, 254, 273, 280, 361, 372, 386, 476, 497, 512, 541, 550, 554, 560, 568, 580], "ζ = 1": [50, 52, 57, 64, 73, 84, 99, 108, 118, 133, 142, 143, 170, 188, 190, 210, 217, 221, 236, 238, 249, 254, 263, 294, 352, 374, 392, 480, 500, 503, 534, 547, 560, 561, 565, 572]}, "(0, ζ, 0)": {"ζ = 0": [0, 0, 0, 53, 65, 95, 115, 121, 129, 135, 137, 166, 174, 184, 199, 204, 215, 221, 223, 225, 240, 253, 265, 292, 367, 369, 380, 468, 491, 514, 546, 547, 560, 561, 573, 591], "ζ = 1/2*": [37, 42, 62, 80, 80, 94, 103, 113, 113, 126, 131, 142, 169, 178, 191, 205, 207, 226, 229, 240, 251, 256, 267, 294, 361, 366, 392, 478, 494, 506, 541, 546, 558, 563, 568, 578], "ζ = 1": [50, 52, 57, 64, 73, 84, 99, 108, 118, 133, 142, 143, 170, 188, 190, 210, 217, 221, 236, 238, 249, 254, 263, 294, 352, 374, 392, 480, 500, 503, 534, 547, 560, 561, 565, 572]}, "(0, 0, ζ)": {"ζ = 0": [0, 0, 0, 53, 60, 95, 115, 121, 131, 134, 141, 168, 174, 184, 199, 204, 214, 221, 223, 225, 240, 253, 265, 292, 368, 369, 380, 477, 495, 507, 545, 549, 554, 562, 566, 595], "ζ = 1/4*": [-3, 29, 39, 52, 66, 83, 106, 117, 129, 130, 144, 171, 178, 187, 204, 208, 215, 219, 223, 231, 242, 250, 267, 288, 368, 371, 381, 490, 494, 508, 544, 549, 555, 560, 563, 594], "ζ = 1/2": [17, 46, 47, 59, 72, 80, 80, 118, 126, 131, 141, 176, 180, 189, 208, 211, 216, 217, 225, 238, 244, 245, 270, 282, 367, 374, 381, 490, 500, 523, 537, 549, 551, 560, 560, 592]}}, "density_of_states": {"bin_width_cm-1": 40, "percent_of_modes": [3, 10, 11, 9, 9, 13, 10, 3, 0, 8, 0, 1, 7, 8, 8]}, "mean_frequency_cm-1": 272, "mean_frequency_by_element_cm-1": {"Pd": 106, "Pt": 182, "F": 310}, "debye_temperature_of_the_mean_frequency_K": 521, "widest_gap_cm-1": 74, "branch_groups": [{"branches": 24, "range_cm-1": [0, 294], "kinetic_energy_percent": {"F": 67, "Pt": 21, "Pd": 12}}, {"branches": 3, "range_cm-1": [352, 394], "kinetic_energy_percent": {"F": 92}}, {"branches": 3, "range_cm-1": [468, 523], "kinetic_energy_percent": {"F": 97}}, {"branches": 6, "range_cm-1": [534, 597], "kinetic_energy_percent": {"F": 88, "Pt": 12}}], "zero_point_energy_meV_per_atom": 50.5, "vibrational_free_energy_meV_per_atom": {"50 K": 50, "100 K": 47, "200 K": 32, "298 K": 8, "600 K": -104, "1000 K": -309}, "vibrational_entropy_J_per_K_mol_atoms": {"50 K": 3.5, "100 K": 9.2, "200 K": 19.3, "298 K": 27.1, "600 K": 42.9, "1000 K": 55.3}, "isochoric_heat_capacity_J_per_K_mol_atoms": {"50 K": 5.4, "100 K": 11.3, "200 K": 17.9, "298 K": 20.9, "600 K": 23.8, "1000 K": 24.5}, "isochoric_specific_heat_at_298_K_J_per_g_K": 0.376, "mean_on_site_force_constant_N_per_m": {"Pd": 101, "Pt": 701, "F": 139}, "rms_displacement_along_one_axis_at_298_K_Å": null, "rms_displacement_along_one_axis_at_0_K_Å": null, "rms_displacement_by_axis_at_298_K_Å": null}, "ground_state": {"method": "r²SCAN", "program": "dft", "energy_above_hull_meV_per_atom": 79, "magnetic_order": "antiferromagnetic", "kind_of_order_is_decided_in_this_method": false}, "notes_on_the_results": {"notes": ["No mode is imaginary at the wavevectors that were calculated. Between them the interpolation dips to 22i cm⁻¹ in a few modes, which is probably its own error. Calculated directly at q = (1/3, 0, 1/6), where it gave 22i, the lowest mode is 16 cm⁻¹.", "The zone's boundary is listed only where a wave doubles the cell. The softest mode there has 65% of its kinetic energy on Pt and 31% on F, and moves the atoms mostly along b. F moves furthest.", "The displacements are unsettled and may be far off, and the sums at 50 to 200 K are less sure than the rest, since they rest on the longest waves, which the interpolation makes too soft.", "The forces are those of its calculated antiferromagnetic order at 0 K.", "The remaining notes are on the crystal's structure and ground state.", "The crystal's relaxation began in space group P321 with 12 atoms in the primitive cell, and didn't keep that symmetry.", "The magnetic order is undecided, since the states that were compared may fill their orbitals differently.", "Against the structure on which the magnetic orders were first compared, the lowest one's relaxation strains the crystal by up to 4.7% and shifts atoms by up to 0.24 Å.", "Without a U, the gap in r²SCAN of a compound with moments on an open d shell can be several times too narrow."]}, "run_times": {"this_property": ["r²SCAN single point, 185 runs (spin-polarised): from 39 s (24 atoms, 192 k-points) to 6.8 min (72 atoms, 80 k-points) on 16 vCPUs, summing to 5.8 h.", "PBEsol+U single point, 4 runs (24 atoms, spin-polarised): from 11 s (16 k-points, light settings) to 32 s (36 k-points) on 4 vCPUs (AMD EPYC), summing to 80 s.", "PBEsol+U single point (24 atoms, 120 k-points, spin-polarised): 23 s on 16 vCPUs (AMD EPYC).", "PBEsol+U search for the lowest filling of the orbitals, 2 runs (24 atoms, 9 k-points, spin-polarised, light settings): 11 to 63 s each on 4 vCPUs (AMD EPYC).", "PBEsol+U relaxation (24 atoms, 60 k-points, spin-polarised, 8 steps): 25 s on 16 vCPUs (AMD EPYC).", "PBEsol+U single point with band energies, 2 runs (24 atoms, 120 k-points, spin-polarised): 30 s (bands at 24 k-points) and 43 s (bands at 85 k-points) on 16 vCPUs (AMD EPYC).", "PBEsol+U DFPT permittivity and Born charges with their ground state (24 atoms, 64 k-points, further k-points of its own for the field's response, spin-polarised): 1.9 min on 16 vCPUs (AMD EPYC).", "phonopy, phonon spectrum and thermal properties from given force constants (12 atoms): 6 s on 4 vCPUs (AMD EPYC).", "phonopy, phonon density of states from given force constants (12 atoms): 4 s on 4 vCPUs (AMD EPYC).", "phonopy, phonon dispersion from given force constants (12 atoms): 2 s on 4 vCPUs (AMD EPYC).", "Together these used 93 vCPU-hours."]}}